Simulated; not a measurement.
{"formula": "Co2ScSnO6", "space_group": "R3", "property": "electronic permittivity and Born charges", "method": {"name": "HSE06 perturbation theory, with the ions held, on the structure from r²SCAN+U (U = 2.3 eV on Co), in its magnetic order", "program": "dft", "known_error": "In our tests of HSE06 on 15 magnetic insulators, beside four in which it gave no value or didn't finish, the electronic permittivity was typically 6% from the measured one, and no crystal's mean error was much over 10%, except in two compounds of Eu, whose values were 20 and 51% too high."}, "notes": ["The indices and the reflectance, at normal incidence, hold well below the gap and above the vibrations, and the polarisability is by Clausius and Mossotti's relation. A single permittivity is a mean over directions, and the single index and the reflectance follow from the mean electronic permittivity. The principal indices are listed lowest first, and the birefringence is their spread.", "Tensors have x along a and y in the plane of a and b, and a Born tensor is that of the atom at its site's listed position, with a row for each direction of the field. An element's sites are numbered in the structure's order.", "The structure's stability wasn't tested in HSE06.", "The values leave out spin–orbit coupling.", "The remaining notes are on the crystal's structure and ground state.", "In our tests on oxides, the gap in r²SCAN with a U missed measured ones by 0.5 eV on average, and was about as often too wide as too narrow.", "r²SCAN+U can choose the wrong magnetic order, or give one to a crystal that really has none."], "values": {"electronic_permittivity": 4.73, "refractive_index": 2.17, "principal_refractive_indices": [2.132, 2.195, 2.195], "birefringence": 0.063, "reflectance_below_the_gap": 0.137, "electronic_polarisability_Å3_per_formula_unit": 14.2, "electronic_permittivity_tensor": [[4.82, 0, 0], [0, 4.82, 0], [0, 0, 4.55]], "born_charges_e": [{"site": "Co1", "mean": 2.46, "tensor": [[2.56, 0.07, 0], [-0.07, 2.56, 0], [0, 0, 2.28]]}, {"site": "Co2", "mean": 2.28, "tensor": [[2.18, -0.16, 0], [0.16, 2.18, 0], [0, 0, 2.49]]}, {"site": "Sc", "mean": 4.0, "tensor": [[3.89, 0.06, 0], [-0.06, 3.89, 0], [0, 0, 4.21]]}, {"site": "Sn", "mean": 4.18, "tensor": [[4.52, 0.19, 0], [-0.19, 4.52, 0], [0, 0, 3.51]]}, {"site": "O1", "mean": -2.12, "tensor": [[-1.97, 0.37, -0.27], [0.37, -2.29, -0.32], [-0.35, -0.32, -2.09]]}, {"site": "O2", "mean": -2.19, "tensor": [[-2.2, -0.11, 0.04], [0, -2.29, 0.72], [-0.04, 0.91, -2.07]]}]}, "structure": {"cell": {"a": 5.152, "c": 13.982}, "sites": [["Co", "3a", 0, 0, 0], ["Co", "3a", 0, 0, 0.4823], ["Sc", "3a", 0, 0, 0.2022], ["Sn", "3a", 0, 0, 0.691], ["O", "9b", -0.0005, 0.2922, 0.0882], ["O", "9b", 0.0069, 0.6392, 0.262]], "relaxed_in": "r²SCAN+U (U = 2.3 eV on Co)", "starting_structure": "a calculated one from the Alexandria database"}, "ground_state": {"method": "r²SCAN+U", "program": "dft", "energy_above_hull_meV_per_atom": 65, "magnetic_order": "ferromagnetic"}, "run_times": {"this_property": ["HSE06 single point (10 atoms, 50 k-points, spin-polarised): 65 s on 16 vCPUs (Intel Xeon).", "HSE06 DFPT permittivity and Born charges with their ground state (10 atoms, 50 k-points, further k-points of its own for the field's response, spin-polarised): 4.1 min on 16 vCPUs (Intel Xeon).", "Together these used 83 vCPU-minutes."]}}